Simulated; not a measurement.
{"formula": "Co3Al4", "space_group": "R-3m", "property": "electric field gradients and quadrupole couplings", "method": {"name": "r²SCAN", "program": "dft", "known_error": "In our tests on 74 crystals, none a known magnet or with a U, 83 quadrupole couplings lay typically 10% from the measured ones, but small ones can be far off, and in four salts with nearly degenerate d orbitals Fe's Mössbauer splittings were mostly 1.6 to 3 times too large."}, "notes": ["The gradients are for atoms at rest. Vzz is the tensor's principal value of largest size. A coupling is the size of eQVzz/h, for the isotope's tabulated quadrupole moment Q (Stone, IAEA, INDC(NDS)-0833, 2021). A site's number counts its element's sites in the structure's order.", "The gradients are those of the magnetic state, whose order, uneven filling of the orbitals or slight distortion can give a site a gradient or an asymmetry that the structure's symmetry forbids. Where it makes a site's atoms differ, the largest is given. An NQR line leaves out the hyperfine field of that order, which would split it.", "The remaining notes are on the crystal's structure and ground state.", "r²SCAN puts the magnetic metals Cr, Fe and Co too low in energy beside many of their compounds, so one that has been made can seem unstable, most of all where that element is among its competing phases."], "caution": "Some of these results are doubtful; see the notes after them.", "values": {"sites": {"Co1": {"Vzz_1e21_V_per_m2": 0.49, "asymmetry": 0.75, "isotope": "59Co", "quadrupole_coupling_size_MHz": 5.01, "highest_NQR_line_MHz": 1.01}, "Co2": {"Vzz_1e21_V_per_m2": 0.67, "asymmetry": 0.67, "isotope": "59Co", "quadrupole_coupling_size_MHz": 6.76, "highest_NQR_line_MHz": 1.38}, "Al1": {"Vzz_1e21_V_per_m2": -2.09, "asymmetry": 0.03, "Vzz_axis": "along c (towards a neighbouring Co)", "isotope": "27Al", "quadrupole_coupling_size_MHz": 7.41, "highest_NQR_line_MHz": 2.22}, "Al2": {"Vzz_1e21_V_per_m2": 1.96, "asymmetry": 0.01, "Vzz_axis": "along c (towards a neighbouring Co)", "isotope": "27Al", "quadrupole_coupling_size_MHz": 6.93, "highest_NQR_line_MHz": 2.08}}}, "structure": {"cell": {"a": 4.003, "c": 19.221}, "sites": [["Co", "3a", 0, 0, 0], ["Co", "6c", 0, 0, 0.2546], ["Al", "6c", 0, 0, 0.1285], ["Al", "6c", 0, 0, 0.3805]], "relaxed_in": "r²SCAN", "starting_structure": "a calculated one from the Alexandria database"}, "ground_state": {"method": "r²SCAN", "program": "dft", "energy_above_hull_meV_per_atom": 99, "magnetic_order": "antiferromagnetic", "kind_of_order_is_decided_in_this_method": false}, "notes_on_the_results": {"notes": ["By Löwdin's projections, Al1's p orbital along the axis of Vzz holds 0.83 electrons, and the two across it 0.71 each on average; Al2's p orbital along the axis of Vzz holds 0.70 electrons, and the two across it 0.81 each on average. These counts move charge from anions to cations, so they compare only between sites with like neighbours, and to about 0.03 electron. In our tests an imbalance of under 0.2 electron followed the gradient poorly.", "At Co1 and Co2, a coarser mesh of k-points may change the gradient by up to a quarter, or by 0.04 × 10²¹ V/m² where it is small.", "The remaining notes are on the crystal's structure and ground state.", "The magnetic order is undecided, since the lowest states are too close to rank with confidence. DFT often gives a metal weak moments that the real one lacks, so this one's may not be real."]}, "run_times": {"this_property": ["r²SCAN single point with electric field gradients, 2 runs (14 atoms, spin-polarised): 32 s (490 k-points) and 58 s (1,008 k-points) on 16 vCPUs (AMD EPYC).", "r²SCAN single point (14 atoms, 648 k-points, spin-polarised): 55 s on 16 vCPUs (AMD EPYC).", "Together these used 39 vCPU-minutes."]}}